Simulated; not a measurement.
{"formula": "BeZnSn2As4", "space_group": "I-4", "property": "second-order optical susceptibility", "method": {"name": "r²SCAN perturbation theory to third order, for the electrons at low frequency with the ions held", "program": "The DFT code, with our own scripts for the figures over directions", "known_error": "In our tests on CdTe, ZnGeP₂, GaAs and ZnO, whose gaps in r²SCAN are under 1.5 eV, the largest entries were 1.2, 1.2, 1.35 and 3.2 times those measured with infrared light (ZnO's by Zu et al., arXiv:2304.14532), and a smaller entry was far rougher."}, "notes": ["The response has local fields but no excitons, and keeps r²SCAN's own gap, which is about 0.8 eV on its k-mesh, though a mesh can miss the band edges.", "d is half of χ⁽²⁾, in Voigt's notation with x, y and z along a, b and c. Symmetry, and Kleinman's at low frequency, gives the entries that aren't listed, and all change sign in the inverted crystal.", "A powder's d is Kurtz and Perry's root mean square over orientations, which ignores phase matching. The largest d is a size, without its sign.", "The values leave out spin–orbit coupling.", "The remaining notes are on the crystal's structure and ground state.", "With spin–orbit coupling a gap in r²SCAN is usually too narrow, so it needn't be nearer the real one than the gap without."], "structure": {"cell": {"a": 5.73, "c": 11.554}, "sites": [["Be", "2a", 0, 0, 0], ["Zn", "2c", 0, 0.5, 0.25], ["Sn", "2b", 0, 0, 0.5], ["Sn", "2d", 0, 0.5, 0.75], ["As", "8g", 0.2119, 0.2362, 0.1197]], "relaxed_in": "r²SCAN", "starting_structure": "a calculated one from the Open Quantum Materials Database"}, "values": {"powder_d_pm_per_V": 77.2, "largest_d_with_pump_and_harmonic_polarised_alike_pm_per_V": 105, "light_polarised_for_that_d": "at θ = 55° from z and φ = −38° from x", "d_pm_per_V": {"d14": 88.8, "d31": -21.3}, "refractive_indices_for_light_polarised": {"across c": 3.538, "along c": 3.475}, "miller_ratio_pm_per_V": 0.052}, "ground_state": {"method": "r²SCAN", "program": "dft", "energy_above_hull_meV_per_atom": 5, "magnetic_order": "none"}, "notes_on_the_results": {"notes": ["Miller's ratio is the powder's d over the cube of the mean linear susceptibility. The run bounds its own numerical error at 0.06 pm/V in an entry of d.", "The remaining notes are on the crystal's structure and ground state.", "At its size, the gap in r²SCAN is typically 20 to 40% too narrow, by our tests, and can be under half the real one."]}, "run_times": {"this_property": ["r²SCAN DFPT Raman tensors and χ⁽²⁾ with their ground state (8 atoms, 4×4×4 k-mesh, 9×9×9 k-mesh for the density and further k-points of its own for the field's response): 21 min on 16 vCPUs (AMD EPYC)."]}}